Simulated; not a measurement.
{"subject": "Segregation of P in place of Si to the coincidence interface of tetragonal WSi2(110) with N-terminated TiN(111)", "series": ["Guests in place of Si at the coincidence interface of tetragonal WSi2(110) with N-terminated TiN(111), in which the guest changes", "P in place of Si at the interfaces of WSi2 (C11b), in which the other material or the faces that meet changes"], "method": "Plane-wave PAW r²SCAN in our DFT code, at a cutoff of 510 eV, with no spin–orbit coupling, zero-point energy or entropy. The periodic cell has 141 sites and one guest for every 0.71 nm² of the interface, 9.0 Å from its images. Its size is fixed, and its second interface, whose atoms are held, is 14.3 Å away across the WSi2. The learned potential PET-MAD proposed forms at the interface from 72 starts. r²SCAN relaxed 8 of those forms, mostly the likeliest to be lowest. The perfect crystal, in a cell of 81 sites, was searched likewise. Throughout, the perfect crystal included, the guest replaces one Si atom. It may prefer another sort of site, which isn't compared here. A guest beside a vacancy wasn't tried, and a large one may lie lower there. Nor was it tried on the sites of the TiN or inside that, where it may lie lower. Relaxations ran to 0.015 eV/Å, looser than the program's default, on 6 k-points with a Gaussian smearing of 0.25 eV. Each energy is a single point on 35 k-points, at a smearing of 0.15 eV, with a search for lower electronic states, extrapolated to no smearing. In those the program solves a few k-points and interpolates to the rest, which isn't its default, and the search's trials take a coarser mesh. The other cells' meshes are about as dense. The other methods are such single points on r²SCAN's lowest structures, scaled to their own volume of WSi2: PBEsol (480 eV, lengths × 0.9988) and RPBE (480 eV, lengths × 1.011). Neighbours are an element's atoms up to 1.25 times as far as its nearest. A segregation energy is a form's energy less that of the guest's lowest form in the perfect crystal, so a negative one means that the interface binds it. The perfect crystal's lowest form was also relaxed in r²SCAN in a cell of 432 sites. That changes its lowest energy by -0.05 eV in r²SCAN, -0.03 eV in PBEsol and -0.03 eV in RPBE, and the segregation energies count from there. Whether the guest would dissolve or precipitate isn't tested.", "known_errors": "In our tests on 6 cases at interfaces, twice the area moved the lowest segregation energy by 0.04 eV on average (8% of the mean size, and at most 0.11 eV), and the change in the work of separation by 0.07 eV on average (8% of the mean size, and at most 0.18 eV). Harder searches on other potentials found a form over 0.05 eV lower, in the bulk or at the interface, in none of 20 random cases, and on the faces in 4 of 20. None of those tests had a compound wire or SiO2. In MoSi2 and WSi2 a defect's energy can converge slowly with the cell's size. So a weak binding's sign may differ at a lower coverage. ", "lab_check": "Too few measurements could be compared to pass or fail our segregation energies at interfaces. Against the only one, a loosely measured enthalpy at Al's interface with Al₂O₃, r²SCAN bound the guest too weakly, by 57% of the measured size.", "clean_interface": {"method": "r²SCAN", "surface_cells_of_wire_and_partner": [4, 9], "angle_between_their_shortest_lattice_vectors_deg": 0.2, "wire_strain_percent": 0, "partner_principal_strains_percent": [1.2, 0.4], "wire_thickness_A": 14.3, "partner_thickness_A": 9.5, "wire_atoms_in_a_full_layer": 12, "wire_atoms_added_at_the_interface": 6, "wires_outer_layers": [{"atoms": 6, "spacing_from_the_partners_first_layer_A": 1.13}, {"atoms": 12, "spacing_from_the_partners_first_layer_A": 3.4}], "pairs_across_the_interface": {"Si-N": {"shortest_A": 1.7, "within_2.18_A": {"pairs_per_nm2": 12.7, "mean_A": 1.81}}, "Si-Ti": {"shortest_A": 2.63, "within_3.25_A": {"pairs_per_nm2": 14.1, "mean_A": 2.88}}, "W-N": {"shortest_A": 2.03, "within_2.8_A": {"pairs_per_nm2": 8.5, "mean_A": 2.15}}, "W-Ti": {"shortest_A": 2.76, "within_3.86_A": {"pairs_per_nm2": 8.5, "mean_A": 2.94}}}, "work_of_separation_J_m2": 3.21, "parted_face": "The faces keep the interface's own arrangement or number of atoms, so they aren't both perfect.", "work_of_adhesion_against_a_perfect_face_J_m2": 2.51, "work_of_parting_one_layer_within_the_wire_J_m2": 4.5, "found_by": "learned potentials' searches over translations and the number of the wire's formula units, with the lowest forms relaxed in r²SCAN. The orientation and termination were chosen, and the interface was kept sharp."}, "in_the_perfect_crystal": [{"form": "in place of Si", "r²SCAN": {"site_without_the_guest": {"neighbours": "9 Si at a mean 2.88 Å and 5 W at a mean 2.61 Å", "Voronoi_volume_A3": 13.4}, "guest_to_neighbours_A": {"W": [2.56, 2.56, 2.56, 2.56, 2.62], "Si": [2.59, 2.67, 2.67, 2.67, 2.67, 3.22, 3.22, 3.22, 3.22]}, "guest_Voronoi_volume_A3": 13.4, "largest_move_of_the_host_A": 0.05, "guest_Bader_charge_e": -0.78}}], "at_the_interface": [{"form": "in place of Si, 2.0 Å from the plane", "such_places_per_nm2": 1.41, "r²SCAN": {"site_without_the_guest": {"neighbours": "5 W at a mean 2.60 Å and 4 Si at a mean 2.65 Å", "Voronoi_volume_A3": 15.0}, "guest_to_neighbours_A": {"W": [2.41, 2.46, 2.61, 2.63, 2.8], "Si": [2.52, 2.59, 2.7, 2.93]}, "guest_Voronoi_volume_A3": 15.1, "largest_move_of_the_host_A": 0.07, "guest_Bader_charge_e": -0.83, "segregation_energy_eV": -0.78}}, {"form": "in place of Si, 2.1 Å from the plane", "such_places_per_nm2": 1.41, "r²SCAN": {"site_without_the_guest": {"neighbours": "5 Si at a mean 2.68 Å and 4 W at a mean 2.62 Å", "Voronoi_volume_A3": 16.0}, "guest_to_neighbours_A": {"W": [2.56, 2.59, 2.59, 2.63], "Si": [2.56, 2.63, 2.67, 2.68, 3.0]}, "guest_Voronoi_volume_A3": 16.0, "largest_move_of_the_host_A": 0.05, "guest_Bader_charge_e": -0.71, "segregation_energy_eV": -0.59}}, {"form": "in place of Si, 2.0 Å from the plane (the roomiest site)", "such_places_per_nm2": 1.41, "r²SCAN": {"site_without_the_guest": {"neighbours": "4 Si at a mean 2.58 Å and 4 W at a mean 2.62 Å", "Voronoi_volume_A3": 16.8}, "guest_to_neighbours_A": {"W": [2.51, 2.56, 2.56, 2.65], "Si": [2.57, 2.62, 2.63, 2.65]}, "guest_Voronoi_volume_A3": 16.9, "largest_move_of_the_host_A": 0.06, "guest_Bader_charge_e": -0.72, "segregation_energy_eV": -0.54}}, {"form": "in place of Si, 2.1 Å from the plane", "such_places_per_nm2": 1.41, "r²SCAN": {"site_without_the_guest": {"neighbours": "5 Si at a mean 2.69 Å and 4 W at a mean 2.60 Å", "Voronoi_volume_A3": 15.6}, "guest_to_neighbours_A": {"W": [2.49, 2.52, 2.52, 2.64], "Si": [2.56, 2.59, 2.65, 2.69, 3.16, 3.18, 3.2]}, "guest_Voronoi_volume_A3": 15.6, "largest_move_of_the_host_A": 0.07, "guest_Bader_charge_e": -0.72, "segregation_energy_eV": -0.49}}, {"form": "in place of Si, 2.1 Å from the plane", "such_places_per_nm2": 1.41, "r²SCAN": {"site_without_the_guest": {"neighbours": "5 Si at a mean 2.70 Å and 4 W at a mean 2.61 Å", "Voronoi_volume_A3": 15.9}, "guest_to_neighbours_A": {"W": [2.52, 2.56, 2.56, 2.6], "Si": [2.59, 2.63, 2.64, 2.65, 3.17, 3.17, 3.18]}, "guest_Voronoi_volume_A3": 15.9, "largest_move_of_the_host_A": 0.06, "guest_Bader_charge_e": -0.7, "segregation_energy_eV": -0.46}}, {"form": "in place of Si, on the plane", "such_places_per_nm2": 1.41, "r²SCAN": {"site_without_the_guest": {"neighbours": "1 N at a mean 1.70 Å", "Voronoi_volume_A3": 16.1}, "guest_off_that_site_A": 0.44, "guest_to_neighbours_A": {"N": [1.7]}, "guest_Voronoi_volume_A3": 14.7, "largest_move_of_the_host_A": 0.25, "guest_Bader_charge_e": 0.21, "segregation_energy_eV": -0.43}}, {"form": "in place of Si, 0.3 Å from the plane, towards the TiN (the tightest site)", "such_places_per_nm2": 1.41, "r²SCAN": {"site_without_the_guest": {"neighbours": "3 N at a mean 1.84 Å and 3 W at a mean 2.76 Å", "Voronoi_volume_A3": 11.8}, "guest_to_neighbours_A": {"N": [1.73, 1.74, 1.75]}, "guest_Voronoi_volume_A3": 10.8, "largest_move_of_the_host_A": 0.13, "guest_Bader_charge_e": 1.97, "segregation_energy_eV": 0.9}}], "lowest_form": {"segregation_energy_eV": {"r²SCAN": -0.78, "PBEsol": -0.69, "RPBE": -0.71}, "agreement": "The methods agree on the sign. In r²SCAN, PBEsol and RPBE the interface binds the guest. They span 0.09 eV, or 12% of the largest.", "second_code": "On the same structures and the relaxations' k-points, VASP's r²SCAN differs from our DFT code's by +0.000 eV, or 0.0% of the value."}, "cohesion": {"method": "The cell is parted between its two materials by 13 Å of vacuum, with a dipole correction, and relaxed. The change in the work of separation is the guest's energy on the faces less that in its lowest form at the interface (Rice and Wang's measure), so a positive one strengthens it and a negative one embrittles it. This is ideal brittle parting, with no plasticity, and it matters only as far as the guest gathers there. r²SCAN relaxed 4 of the potential's forms on the faces. The two materials stay joined at the cell's second interface.", "lab_check": "This sort missed its lab check, of the sign of a guest's effect on adhesion. With the guest in the lowest form that counted on either face, r²SCAN (in some cases r²SCAN+rVV10) had the right sign in 12 of 13 cases where it lowers a measured adhesion, and in 6 of 11 where it raises one (3 of 11 before we found values on oxides' faces unsound, and stopped counting them). With the guest kept on the wire's face those were 9 of 13 and 9 of 11. Most of the measurements are loose, and a bare face can be far more reactive than a real one.", "doubts": ["Some of these results are doubtful; see the notes after them."], "with_the_guest_on_the_face_of_the_wire": {"form": "in place of Si, in the outermost plane of the face of WSi2", "r²SCAN": {"site_without_the_guest": {"neighbours": "3 W at a mean 2.50 Å"}, "guest_to_neighbours_A": {"W": [2.4, 2.43, 2.5]}, "largest_move_of_the_host_A": 0.15, "guest_Bader_charge_e": -0.77, "change_in_work_function_eV": -0.02, "segregation_energy_eV": -1.84}, "change_in_work_of_separation_eV_per_guest": {"r²SCAN": -1.05, "PBEsol": -0.93, "RPBE": -1.04}, "at_this_coverage": {"r²SCAN": {"J_m2": -0.24, "percent_of_the_clean_work": -7.4}}, "agreement": "The methods agree on the sign. In r²SCAN, PBEsol and RPBE it lowers the work of this parting, which may not be the easiest. They span 0.12 eV, or 11% of the largest."}, "with_the_guest_on_the_face_of_the_other_material": "No form there counted, so there's no value, though that parting may be the easier one.", "notes_on_the_results": {"doubts": ["So its faces are metastable, and the value of a guest that disturbs them is unsure by up to about 0.8 eV."]}}, "structure": {"about": "The lowest form at the interface, relaxed in r²SCAN, in Å, from the guest outwards. The interface is normal to z.", "cell": [[9.029, 0.0, 0.0], [4.46, 7.851, 0.0], [0.211, 0.855, 23.809]], "atoms": "P 0.00 0.00 0.00; W 1.10 -0.76 2.01; W -2.14 1.19 -0.27; Si 0.10 2.52 -0.08; Si -2.12 -1.49 -0.03; W -0.95 -0.79 -2.30; W 2.34 1.19 -0.04; Si 1.28 0.53 -2.32; W 0.16 -2.79 -0.12; Si 2.48 -1.57 0.02; Si -0.99 1.86 -2.41; Si 1.29 -2.10 -2.34; N 0.85 0.95 3.25; Si -2.96 0.63 1.87; Si 2.17 1.82 2.34; N -0.62 -1.75 3.27; Si -0.07 -3.11 2.25; Si -3.25 0.52 -2.37; W 1.25 3.13 -2.37; N -2.30 0.93 3.40; Si -0.97 -3.40 -2.35; W 3.52 -0.79 -2.32; Si -2.16 3.74 -0.06; Si -4.37 -0.12 -0.09; Ti -0.74 0.02 4.33; W 3.77 -0.69 2.19; N 2.29 -1.71 3.41; Si 2.37 3.76 -0.10; Si -3.23 -2.10 -2.32; Si 3.50 1.82 -2.33; Si 0.13 -0.14 -4.62; N 3.58 1.11 3.30; N -0.71 3.63 3.38; N 1.99 3.49 3.06; Ti 2.27 0.04 4.58; W -4.33 -2.79 -0.08; W -2.13 1.17 -4.63; Si 0.13 2.50 -4.64; Si -2.10 -1.43 -4.62; Si 4.65 2.51 -0.10; Ti 0.65 2.66 4.57; W 2.39 1.17 -4.61; Ti 0.83 -2.52 4.64; W 0.15 -2.74 -4.62; N -3.80 -1.86 3.33; Si 2.41 -1.43 -4.61; Ti -2.26 2.77 4.34; Ti -2.26 -2.50 4.53; Si -3.94 -3.41 2.35; N 0.71 -0.76 5.73; Ti -3.84 0.03 4.47; N -0.81 1.80 5.66; N -2.26 -0.80 5.66; Si -4.39 -0.14 -4.62; N 2.23 1.83 5.75; Ti 3.78 2.66 4.53; Si -2.10 -4.06 -4.63; N -0.77 -3.42 5.71; Si -5.47 -3.40 -2.32; W -4.36 -2.74 -4.60; N 3.78 -0.79 5.76; W 5.75 3.16 -2.37; Si 4.64 2.49 -4.62; Ti 0.70 0.94 6.90; W -0.99 -0.78 -6.90; Si 1.26 0.53 -6.89; N 2.29 -3.45 5.74; N 5.13 3.66 3.38; Ti -0.77 -1.67 6.92; Si -1.02 1.82 -6.91; Ti -2.27 0.95 6.85; Si 1.26 -2.09 -6.90; Ti -5.34 -2.52 4.54; Ti 2.28 -1.67 6.96; Si -3.24 0.53 -6.92; N -3.75 -3.43 5.73; W 1.24 3.15 -6.88; Si -0.96 -3.38 -6.91; W 3.53 -0.79 -6.87; Ti -0.80 3.57 6.94; Si -3.23 -2.09 -6.88; N 5.22 1.83 5.67; Si 3.49 1.82 -6.89; Ti 3.71 0.95 6.96; Ti -3.77 -1.68 6.95; Ti 2.24 3.56 6.96; N -0.80 0.08 8.14; N 2.23 0.08 8.15; N 0.75 -2.54 8.15; N 0.71 2.68 8.14; N -2.26 -2.54 8.16; N -2.29 2.67 8.12; N -3.77 0.07 8.14; Si -6.61 -4.05 -4.62; Si 0.10 -0.14 -9.30; N 3.72 2.69 8.19; Ti 5.21 3.58 6.95; Ti 0.73 -0.81 9.34; Si -5.47 -3.39 -6.88; W 2.37 1.18 -9.10; W -2.13 1.17 -9.18; Si 0.13 2.47 -9.17; W 5.75 3.14 -6.87; Si 2.38 -1.41 -9.16; W 0.14 -2.74 -9.18; Ti -0.79 1.80 9.37; Si -2.09 -1.42 -9.24; Ti -2.26 -0.80 9.39; Ti 2.25 1.84 9.39; Ti -0.75 -3.45 9.38; N -5.26 -2.54 8.19; Si -4.37 -0.13 -9.15; Si -2.10 -4.04 -9.16; Ti 3.75 -0.78 9.51; Ti 2.24 -3.43 9.43; W -4.35 -2.73 -9.10; Si 4.64 2.50 -9.12; N 0.71 0.94 10.53; Ti -3.74 -3.43 9.47; N -0.75 -1.65 10.59; N 2.13 -1.62 10.42; Ti 5.21 1.83 9.36; N -2.27 0.95 10.59; N -0.81 3.43 10.42; N 3.75 0.92 10.44; N -3.68 -1.62 10.48; N 2.20 3.58 10.46; Si 1.22 0.51 -11.61; W -0.97 -0.76 -11.73; W 1.31 3.11 -11.33; Si -0.99 2.02 -11.65; W 3.53 -0.69 -11.32; Si 3.51 1.84 -11.20; Si 1.46 -2.16 -11.65; Si -6.63 -4.06 -9.09; Si -3.23 0.51 -11.57; Si -0.97 -3.36 -11.56; N 5.26 3.58 10.45; Si -3.35 -2.15 -11.59; Si -5.51 -3.40 -11.16; W 5.70 3.12 -11.36"}, "run_times": ["relaxations with the learned potential PET-MAD, which propose the guest's sites, 3 runs (81 to 141 atoms): 62 to 224 s each on 16 vCPUs (AMD EPYC, Intel Xeon).", "r²SCAN relaxation in our DFT code, 19 runs (81 to 141 atoms): 34 to 1,597 s each on 8 vCPUs (AMD EPYC, AMD EPYC 9755, Intel Xeon).", "r²SCAN single point, with a search for lower electronic states, in our DFT code, 4 runs (81 atoms): 182 to 464 s each on 8 vCPUs (AMD EPYC).", "PBEsol stresses of the perfect crystal, for its lattice, in our DFT code (3 atoms): 22 s on 16 vCPUs (AMD EPYC).", "PBEsol single point, with a search for lower electronic states, in our DFT code, 4 runs (81 atoms): 87 to 512 s each on 8 vCPUs (AMD EPYC, Intel Xeon).", "RPBE stresses of the perfect crystal, for its lattice, in our DFT code (3 atoms): 25 s on 16 vCPUs (AMD EPYC).", "RPBE single point, with a search for lower electronic states, in our DFT code, 4 runs (81 atoms): 106 to 252 s each on 8 vCPUs (AMD EPYC).", "r²SCAN single point, with a search for lower electronic states, in our DFT code, 8 runs (141 atoms): 381 to 1,284 s each on 16 vCPUs (AMD EPYC, Intel Xeon, Intel Xeon 6975P-C).", "PBEsol single point, with a search for lower electronic states, in our DFT code, 5 runs (141 to 432 atoms): 24 to 39 s each on one H100.", "PBEsol single point, with a search for lower electronic states, in our DFT code, 2 runs (141 atoms): 27 to 34 s each on one H200.", "RPBE single point, with a search for lower electronic states, in our DFT code, 5 runs (141 to 432 atoms): 23 to 45 s each on one H100.", "RPBE single point, with a search for lower electronic states, in our DFT code, 2 runs (141 atoms): 31 to 38 s each on one H200.", "r²SCAN single point, with a search for lower electronic states, in our DFT code (141 atoms): 55 s on one H200.", "r²SCAN single point, with a search for lower electronic states, in our DFT code, 4 runs (141 to 432 atoms): 42 to 64 s each on one H100.", "r²SCAN relaxation in our DFT code (432 atoms): 13 s on one H100."]}